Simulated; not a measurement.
{"formula": "Cu2(OH)3Cl", "space_group": "P2_1/m", "property": "refractive index and optical absorption", "method": {"name": "r²SCAN+rVV10 by independent particles, moved to HSE06's gap, without excitons, local fields, phonons or spin–orbit coupling", "program": "dft", "known_error": "We have no test on magnets, and in our tests on 54 other crystals with direct gaps over 1.2 eV, it missed the refractive index measured below the gap by 3% on average."}, "notes": ["The onsets share the error of HSE06's gap. In our tests on nine magnetic oxides of copper, HSE06's gap was always wider than the measured one, by 1.4 eV on average.", "The remaining notes are on the crystal's structure and ground state.", "A real form can lie above another if it is made at high pressure or temperature. DFT can also misrank two forms, as r²SCAN puts rutile above anatase, and hcp Co above bcc.", "Without a U, the gap in r²SCAN+rVV10 of a compound with moments on an open d shell can be several times too narrow.", "r²SCAN+rVV10 can choose the wrong magnetic order, or give one to a crystal that really has none."], "caution": "Some of these results are doubtful; see the notes after them.", "values": {"refractive_index_at_long_wavelengths": 1.81, "electronic_permittivity": 3.27, "refractive_index_at_589_nm": 1.85, "refractive_index_at_589_nm_by_polarisation": {"at 19° from c": 1.8, "at 22° from a": 1.86, "along b": 1.89}, "birefringence_at_long_wavelengths": 0.072, "birefringence_at_589_nm": 0.093, "abbe_number": 24, "onset_of_direct_absorption_at_1_per_μm_eV": 3.79, "onset_above_band_gap_eV": 0.24, "onset_of_direct_absorption_at_10_per_μm_eV": 3.89, "direct_absorption_at_589_nm_per_μm": 0, "efficiency_of_an_ideal_solar_cell_0.5_μm_thick_by_direct_absorption_percent": 0.3}, "measured": ["Measured: refractive index 1.8 (at 589 nm, middle principal value).", "Measured: refractive index 1.775 (botallackite, at 589 nm, least principal value).", "Measured: refractive index 1.8 (botallackite, at 589 nm, middle principal value).", "Measured: refractive index 1.846 (botallackite, at 589 nm, greatest principal value).", "Measured on Cu2(OH)3Cl (atacamite, Pnma): size of the birefringence 0.049 (at 589 nm, gamma minus alpha).", "Measured on Cu2Cl(OH)3 (atacamite, Pnma): size of the birefringence 0.047 (single crystal, at 589 nm)."], "structure": {"cell": {"a": 5.606, "b": 6.053, "c": 5.674, "beta": 93.36}, "sites": [["Cu", "2a", 0, 0, 0], ["Cu", "2e", 0.5026, 0.25, 0.9866], ["O", "2e", 0.1241, 0.25, 0.1735], ["O", "4f", 0.3157, 0.5056, 0.8572], ["H", "2e", 0.0692, 0.25, 0.3329], ["H", "4f", 0.3001, 0.5314, 0.6868], ["Cl", "2e", 0.7897, 0.25, 0.6235]], "relaxed_in": "r²SCAN+rVV10", "starting_structure": "a measured one from the Crystallography Open Database"}, "ground_state": {"method": "r²SCAN+rVV10", "program": "dft", "energy_above_hull_meV_per_atom": 6, "magnetic_order": "antiferromagnetic"}, "notes_on_the_results": {"notes": ["Every transition is moved up by 2.55 eV, which makes the least direct gap 3.79 eV, as in HSE06. The band gap in HSE06 is 3.54 eV, and without phonons nothing is absorbed between the two.", "The transition across r²SCAN+rVV10's least direct gap is weak: its Kane energy 2|p|²/m is 0.04 eV, as a mean over polarisations. Several states lie at each end, and the Kane energy is summed over those at one end. No transition at that point up to 3.0 eV higher has a mean Kane energy of 1 eV.", "The polarisations' onsets lie close together: their spread, from where one reaches 1 per μm to where all do, is 0.05 eV.", "Up to 11 eV, the mean ε₂, smoothed, has peaks of 1.1 at 4.1 eV, 2.2 at 5.3 eV, 0.92 at 6.5 eV and 1.9 at 8.0 eV.", "The shift exceeds the gap that it corrects, so the strength of the absorption near the edge is uncertain. Where that absorption is strong, the index is uncertain too, even at long wavelengths. In a magnet one shift for all transitions is crude, and those within an ion's own shell, which colour many such crystals, are missing. Local fields would lower the index and the absorption most for light polarised perpendicular to its layers. In our tests on four layered semiconductors, that index less the one within the layers was 0.2 to 0.6 too high, so a large birefringence may be half the real one, and a small one many times too small or of the wrong sign.", "The remaining notes are on the crystal's structure and ground state.", "The crystal lies 6 meV per atom above another structure of this formula, one from the Materials Project in space group P2_1/c."]}, "run_times": {"this_property": ["HSE06 single point with band energies (36 atoms, 24 k-points, bands at 5 k-points, spin-polarised): 98 s on 16 vCPUs (AMD EPYC).", "r²SCAN+rVV10 single point with independent-particle optics, 2 runs (36 atoms, 108 k-points, spin-polarised): 53 s (1 k-point for the optics, 44 empty bands) and 27 min (91 empty bands) on 16 vCPUs (AMD EPYC).", "Together these used 7.8 vCPU-hours."]}}